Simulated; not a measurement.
{"formula": "MnCuAs", "space_group": "Pnma", "property": "band gap and magnetic moments under pressure", "method": {"name": "r²SCAN, from cells of slightly less and more volume with the shape and atoms relaxed, at 0 K", "program": "dft", "known_error": "In our tests of r²SCAN on nine mostly stiff crystals without moments, the gap's dE/d ln V was on average 1.0 eV from the measured one and its dE/dP 7 meV per GPa, though a soft crystal's error per GPa can be many times that, and those tests say nothing of a magnet's slopes."}, "notes": ["The remaining notes are on the crystal's structure and ground state.", "r²SCAN can choose the wrong magnetic order, or give one to a crystal that really has none."], "caution": "The crystal's structure or ground state is in some doubt; see the notes after the results.", "structure": {"cell": {"a": 6.554, "b": 3.845, "c": 7.22}, "sites": [["Mn", "4c", 0.0388, 0.25, 0.1768], ["Cu", "4c", 0.1182, 0.25, 0.5567], ["As", "4c", 0.2425, 0.25, 0.875]], "relaxed_in": "r²SCAN", "starting_structure": "a calculated one from the Materials Project"}, "values": {"gap_slope_with_pressure_meV_per_GPa": -17.0, "gap_slope_with_log_volume_eV": 1.59, "least_direct_gap_slope_with_log_volume_eV": 1.91, "log_moment_slope_with_log_volume": 0.4, "hydrostatic_bulk_modulus_GPa": 93.3}, "ground_state": {"method": "r²SCAN", "program": "dft", "energy_above_hull_meV_per_atom": 49, "band_gap_eV": 0.09, "magnetic_order": "antiferromagnetic"}, "notes_on_the_results": {"notes": ["With 1% less and more volume (steps of 0.01 in ln V), and the shape and atoms relaxed, in the same magnetic order, the pressure changes by +0.95 and −0.92 GPa, which is a bulk modulus of 93.3 GPa. Each 1% of volume changes a by 0.41%, b by 0.36% and c by 0.22%.", "The r²SCAN gap changes by −16 meV when squeezed and by +16 meV when stretched, so dE/d ln V is 1.59 eV and dE/dP is −17.0 meV per GPa.", "The least direct gap changes by −19 meV when squeezed and by +19 meV when stretched, so its dE/d ln V is 1.91 eV and its dE/dP is −20.5 meV per GPa.", "The integral of the spin density's size, which is 1.49 μB per atom, changes by −0.41% when squeezed and by +0.40% when stretched, so d ln m/d ln V is 0.40.", "The remaining notes are on the crystal's structure and ground state.", "Calculated moments can open a gap as narrow as this crystal's in one that is really a metal, as r²SCAN's do in TaSe₂, though a real gap may also be wider."]}, "run_times": {"this_property": ["r²SCAN relaxation in a fixed cell, 6 runs (12 atoms, 224 k-points, spin-polarised): from 19 s (1 step) to 63 s (4 steps) on 16 vCPUs, summing to 3.8 min.", "r²SCAN single point with band energies, 3 runs (12 atoms, 224 k-points, bands at 142 k-points, spin-polarised): 22 to 35 s each on 16 vCPUs (AMD EPYC), summing to 91 s.", "Together these used 85 vCPU-minutes."]}}